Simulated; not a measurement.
{"formula": "YPd2Sn", "space_group": "P6_3/mmc", "property": "Bader charges", "method": {"name": "r²SCAN, with Bader's analysis of the density", "program": "our DFT code", "known_error": "In our tests on over 100 crystals, our DFT code's and VASP's mean charges of an element differed by 0.01 e in the median, and by about 0.3 e at most, in perchlorates, where our DFT code's match a calculation with all the electrons."}, "notes": ["A Bader charge is not an oxidation state: in a salt it's usually smaller, and in an alloy it also counts how the atoms share the space.", "Our own script averages the atoms' charges, and gives any maximum of the density on a bond between two like atoms of a non-metal or metalloid to those atoms.", "Electrons between the atoms, as in an electride, count as an atom's unless the density has a maximum there.", "The values leave out spin–orbit coupling."], "values": {"mean_charges_e": {"Y": 1.79, "Pd": -0.98, "Sn": 0.16}, "mean_basin_volumes_Å3": {"Y": 15.1, "Pd": 21.6, "Sn": 22.3}}, "structure": {"cell": {"a": 4.554, "c": 8.971}, "sites": [["Y", "2c", "1/3", "2/3", 0.25], ["Pd", "4f", "1/3", "2/3", 0.5849], ["Sn", "2a", 0, 0, 0]], "relaxed_in": "r²SCAN", "starting_structure": "a calculated one from the Alexandria database"}, "ground_state": {"method": "r²SCAN", "program": "our DFT code", "energy_above_hull_meV_per_atom": 0, "magnetic_order": "none"}, "run_times": {"this_property": ["Our DFT code, r²SCAN single point with Bader charges (8 atoms, 726 k-points): 21 s on 4 vCPUs (AMD EPYC)."]}}